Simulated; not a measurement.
{"material": "YPt₃ on BP(110)", "family": "metallic compounds on III–V and II–VI semiconductors", "design": {"semiconductor": "BP", "face": "(110)", "contact": "YPt3"}, "name": "YPt₃ on BP(110)", "semiconductor": "BP", "semiconductor_face": "(110)", "contact": "YPt3", "contact_structure": "relaxed from COD 1537937", "contact_space_group": "Pm-3m", "spin": "none, so any magnetic order is left out", "terminating_element": null, "segregated_element": null, "method": "Periodic cells of alternating semiconductor and contact, each with two interfaces and its own orientation of the contact, which takes the strain. The learned potential PET-MAD chose each cell's endings and arrangement. Our DFT code then relaxed all but the semiconductor's middle in r²SCAN (PAW, 480 eV). A barrier joins r²SCAN's Fermi level to the bulk's HSE06 band edges through the electrostatic potential in that middle, with spin–orbit coupling in the valence edge. It and the interface energy are means of the cell's two interfaces. The interface energy is against the bulk semiconductor and the strained contact, whose strain energy is the learned potential's, at the chemical potentials given, which are in the middle of any range that is left free, and against the pure element for any added atoms. That with no reservoir has each cell at the potentials that favour it least, of those that the two crystals allow. A relaxation has settled once its forces are under 0.12 eV/Å and the next step promises under 0.03 eV, or once they are under 0.35 eV/Å and two steps have gained under 0.03 eV.", "check_against_measurements": {"summary": "This method failed its comparison with measurements on such contacts. Against 47 published barriers of cleanly laid contacts on III–V crystals, nearly all pure metals and two on an antimony-covered face, it was 0.30 eV off (root mean square), and 0.19 eV too low on average. The difference between two contacts on one crystal was 0.22 eV off, which is worse than the 0.17 eV of predicting none, though the difference between two semiconductors under one metal did beat that. These compounds, the ordered alloys and interface energies are unchecked. So these values are this method's, and aren't known to be a real contact's.", "properties": {}}, "notes": ["with one cell, the barrier is that of the arrangement found, and another search could give a different one", "every interface is clean and at 0 K; the search lets the outer 3 to 4 Å of each crystal mix, which for a reactive metal can take up most or all of the contact, as that may be only 11 Å thick", "the search is short and can miss the lowest arrangement, and the barriers have no image lowering or band bending", "the k-mesh is shifted to leave out the zone's centre, so states at a band's very edge aren't sampled; a negative barrier means that the Fermi level lies in the band, and its size is rough", "VASP supplied the band edges' small steps from the k-mesh to the true extrema, and the spin–orbit shift"], "caution": "Some of these results are doubtful; see the notes after them.", "electron_barrier_eV": 1.29, "hole_barrier_eV": 0.66, "hse06_band_gap_eV": 1.95, "interface_energy_J_per_m2": 1.31, "interface_energy_with_no_reservoir_J_per_m2": 2.37, "values_are": "means over the cells", "cells_without_a_result": 0, "barrier_standard_error_eV": 0.14, "barrier_standard_error_is": "from the 0.14 eV by which such a contact's cells usually scatter", "chemical_potentials_against_the_elements_eV": {"B": -0.48, "P": -0.48, "Y": -2.14, "Pt": -0.71}, "cells": [{"contact_face": "(110)", "contact_strains_percent": [-4.2, -4.2], "area_angstrom2": 43.6, "formula": "B36P39Pt27Y11", "electron_barrier_eV": 1.29, "hole_barrier_eV": 0.66, "interface_energy_J_per_m2": 1.31, "rough_electron_barriers_at_the_semiconductors_upper_and_lower_faces_from_the_field_in_its_middle_eV": [1.43, 1.16], "k_mesh": [6, 4, 1], "largest_force_eV_per_angstrom": 0.068, "relaxation_settled": true, "thickest_mixed_layer_angstrom": 0.0, "contact_atoms": 38, "contact_atoms_over_3.6_angstrom_from_the_semiconductors": 28, "structure_from_the_learned_potential": {"lattice_angstrom": [[3.205, 4.532, 0.0], [-6.409, 4.532, 0.0], [0.224, 2.867, 36.385]], "species": ["Pt", "Pt", "Pt", "Pt", "Y", "Pt", "Y", "Pt", "Pt", "P", "P", "B", "P", "B", "B", "P", "B", "P", "P", "B", "B", "B", "P", "B", "P", "B", "P", "B", "P", "B", "P", "B", "P", "B", "P", "B", "P", "B", "P", "B", "P", "B", "P", "B", "P", "B", "P", "B", "P", "B", "P", "B", "P", "B", "P", "B", "P", "B", "P", "B", "P", "B", "P", "B", "P", "B", "P", "B", "P", "B", "P", "B", "P", "B", "P", "P", "P", "B", "B", "B", "P", "P", "P", "P", "Y", "Y", "Pt", "Pt", "Y", "Pt", "Pt", "Pt", "Pt", "Y", "Pt", "Y", "Pt", "Pt", "Pt", "Pt", "Pt", "Y", "Y", "Pt", "Pt", "Pt", "Pt", "Pt", "Pt", "Y", "Y", "Pt", "Pt"], "cartesian_positions_angstrom": [[2.304, 3.99, -12.91], [0.672, 1.655, -12.885], [-2.403, 3.847, -12.787], [-0.772, 6.154, -12.74], [-4.858, 3.917, -11.233], [-0.02, 3.919, -11.187], [-1.61, 1.612, -11.104], [-4.309, 6.864, -10.772], [-2.145, 5.397, -10.517], [0.0, 3.387, -8.903], [-3.157, 3.445, -8.897], [-1.644, 6.758, -8.873], [-3.184, 7.957, -8.833], [1.611, 2.316, -8.72], [-1.593, 2.443, -8.533], [-1.595, 5.684, -7.24], [-0.014, 4.559, -7.243], [-4.798, 5.648, -7.226], [1.598, 5.656, -7.203], [-3.195, 4.54, -7.208], [0.003, 0.028, -7.204], [-1.598, 6.8, -5.614], [-3.201, 3.403, -5.611], [1.606, 2.264, -5.612], [-3.203, 7.932, -5.616], [-1.605, 2.27, -5.585], [0.0, 3.402, -5.631], [-3.205, 4.532, -4.006], [-1.602, 5.665, -4.006], [0.0, 0.0, -4.006], [-4.807, 5.665, -4.006], [0.0, 4.532, -4.006], [-1.602, 1.133, -4.006], [-1.602, 6.798, -2.403], [-3.205, 3.399, -2.403], [1.602, 2.266, -2.403], [-3.205, 7.931, -2.403], [-1.602, 2.266, -2.403], [0.0, 3.399, -2.403], [-3.205, 4.532, -0.801], [-1.602, 5.665, -0.801], [0.0, 0.0, -0.801], [-4.807, 5.665, -0.801], [0.0, 4.532, -0.801], [-1.602, 1.133, -0.801], [-1.602, 6.798, 0.801], [-3.205, 3.399, 0.801], [1.602, 2.266, 0.801], [-3.205, 7.931, 0.801], [-1.602, 2.266, 0.801], [0.0, 3.399, 0.801], [-3.205, 4.532, 2.403], [-1.602, 5.665, 2.403], [0.0, 0.0, 2.403], [-4.807, 5.665, 2.403], [0.0, 4.532, 2.403], [-1.602, 1.133, 2.403], [-1.602, 6.798, 4.006], [-3.205, 3.399, 4.006], [1.602, 2.266, 4.006], [-3.205, 7.931, 4.006], [-1.602, 2.266, 4.006], [0.0, 3.399, 4.006], [-3.213, 4.535, 5.604], [-1.608, 5.657, 5.603], [0.003, 0.0, 5.626], [-4.806, 5.678, 5.63], [-0.002, 4.521, 5.624], [-1.606, 1.129, 5.598], [-1.611, 2.259, 7.19], [-3.207, 3.397, 7.196], [-1.62, 6.778, 7.205], [-0.009, 3.373, 7.233], [1.614, 2.273, 7.259], [-3.201, 7.942, 7.252], [1.566, 5.655, 8.745], [-1.571, 5.637, 8.821], [0.002, 0.082, 8.836], [0.0, 4.493, 8.837], [-3.35, 4.472, 8.835], [-4.811, 5.737, 8.905], [-4.093, 2.945, 10.17], [-2.947, 8.141, 10.514], [-0.082, 3.633, 10.644], [-1.71, 1.358, 11.452], [-4.672, 6.692, 12.135], [-3.829, 2.88, 12.42], [-6.14, 4.402, 12.744], [-1.463, 4.578, 12.868], [-0.499, 2.194, 14.178], [1.072, 4.409, 14.195], [-3.912, 4.64, 14.425], [-2.36, 6.808, 14.429], [-2.991, 2.224, 15.684], [-1.376, 4.479, 15.817], [-6.289, 4.549, 15.982], [-4.679, 6.81, 15.933], [-2.193, 6.764, 17.378], [0.928, 4.55, 17.438], [-3.805, 4.485, 17.378], [-0.676, 2.278, 17.434], [-4.635, 6.78, 18.909], [-1.448, 4.525, 18.99], [-6.247, 4.522, 18.98], [-3.052, 2.263, 18.917], [-3.879, 4.544, 20.488], [-0.608, 2.226, 20.495], [-2.273, 6.815, 20.483], [0.997, 4.501, 20.509], [-6.218, 4.502, 22.153], [-3.061, 2.267, 21.925], [-4.616, 6.765, 22.09], [-1.463, 4.534, 21.979]]}, "structure_relaxed_in_r2scan": {"lattice_angstrom": [[3.205, 4.532, 0.0], [-6.409, 4.532, 0.0], [0.264, 2.923, 36.288]], "species": ["Pt", "Pt", "Pt", "Pt", "Y", "Pt", "Y", "Pt", "Pt", "P", "P", "B", "P", "B", "B", "P", "B", "P", "P", "B", "B", "B", "P", "B", "P", "B", "P", "B", "P", "B", "P", "B", "P", "B", "P", "B", "P", "B", "P", "B", "P", "B", "P", "B", "P", "B", "P", "B", "P", "B", "P", "B", "P", "B", "P", "B", "P", "B", "P", "B", "P", "B", "P", "B", "P", "B", "P", "B", "P", "B", "P", "B", "P", "B", "P", "P", "P", "B", "B", "B", "P", "P", "P", "P", "Y", "Y", "Pt", "Pt", "Y", "Pt", "Pt", "Pt", "Pt", "Y", "Pt", "Y", "Pt", "Pt", "Pt", "Pt", "Pt", "Y", "Y", "Pt", "Pt", "Pt", "Pt", "Pt", "Pt", "Y", "Y", "Pt", "Pt"], "cartesian_positions_angstrom": [[2.29, 3.901, -12.853], [0.655, 1.598, -12.835], [-2.46, 3.804, -12.767], [-0.852, 6.087, -12.706], [-4.898, 3.853, -11.242], [-0.038, 3.84, -11.185], [-1.674, 1.564, -11.149], [-4.322, 6.777, -10.737], [-2.166, 5.265, -10.463], [0.015, 3.397, -8.856], [-3.126, 3.487, -8.886], [-1.646, 6.761, -8.876], [-3.185, 7.95, -8.815], [1.605, 2.319, -8.697], [-1.58, 2.434, -8.55], [-1.589, 5.698, -7.235], [-0.012, 4.574, -7.226], [-4.798, 5.646, -7.216], [1.602, 5.656, -7.198], [-3.192, 4.551, -7.19], [-0.002, 0.03, -7.187], [-1.601, 6.806, -5.611], [-3.201, 3.403, -5.61], [1.604, 2.264, -5.61], [-3.206, 7.932, -5.612], [-1.604, 2.276, -5.588], [0.0, 3.403, -5.632], [-3.205, 4.532, -4.006], [-1.602, 5.665, -4.006], [0.0, 0.0, -4.006], [-4.807, 5.665, -4.006], [0.0, 4.532, -4.006], [-1.602, 1.133, -4.006], [-1.602, 6.798, -2.403], [-3.205, 3.399, -2.403], [1.602, 2.266, -2.403], [-3.205, 7.931, -2.403], [-1.602, 2.266, -2.403], [0.0, 3.399, -2.403], [-3.205, 4.532, -0.801], [-1.602, 5.665, -0.801], [0.0, 0.0, -0.801], [-4.807, 5.665, -0.801], [0.0, 4.532, -0.801], [-1.602, 1.133, -0.801], [-1.602, 6.798, 0.801], [-3.205, 3.399, 0.801], [1.602, 2.266, 0.801], [-3.205, 7.931, 0.801], [-1.602, 2.266, 0.801], [0.0, 3.399, 0.801], [-3.205, 4.532, 2.403], [-1.602, 5.665, 2.403], [0.0, 0.0, 2.403], [-4.807, 5.665, 2.403], [0.0, 4.532, 2.403], [-1.602, 1.133, 2.403], [-1.602, 6.798, 4.006], [-3.205, 3.399, 4.006], [1.602, 2.266, 4.006], [-3.205, 7.931, 4.006], [-1.602, 2.266, 4.006], [0.0, 3.399, 4.006], [-3.216, 4.539, 5.604], [-1.606, 5.661, 5.603], [-0.001, 0.005, 5.621], [-4.81, 5.675, 5.622], [-0.004, 4.527, 5.617], [-1.609, 1.131, 5.598], [-1.616, 2.273, 7.176], [-3.214, 3.402, 7.192], [-1.621, 6.788, 7.202], [-0.012, 3.38, 7.22], [1.608, 2.282, 7.242], [-3.209, 7.941, 7.235], [1.561, 5.665, 8.737], [-1.569, 5.627, 8.813], [-0.016, 0.071, 8.832], [0.002, 4.494, 8.839], [-3.329, 4.481, 8.853], [-4.823, 5.722, 8.871], [-4.078, 2.976, 10.159], [-2.976, 8.074, 10.483], [-0.033, 3.574, 10.601], [-1.651, 1.344, 11.436], [-4.654, 6.76, 12.331], [-3.78, 2.865, 12.396], [-6.047, 4.384, 12.718], [-1.427, 4.565, 12.856], [-0.516, 2.185, 14.158], [1.092, 4.433, 14.174], [-3.852, 4.616, 14.407], [-2.299, 6.798, 14.407], [-2.96, 2.215, 15.696], [-1.347, 4.476, 15.81], [-6.258, 4.543, 15.955], [-4.652, 6.804, 15.885], [-2.175, 6.751, 17.35], [0.954, 4.538, 17.419], [-3.789, 4.477, 17.349], [-0.646, 2.271, 17.414], [-4.613, 6.765, 18.867], [-1.429, 4.52, 18.959], [-6.221, 4.499, 18.937], [-3.035, 2.258, 18.892], [-3.855, 4.533, 20.466], [-0.585, 2.217, 20.447], [-2.26, 6.797, 20.462], [1.012, 4.483, 20.468], [-6.218, 4.491, 22.05], [-3.036, 2.259, 21.876], [-4.627, 6.756, 22.032], [-1.436, 4.523, 21.949]]}}], "notes_on_the_results": {"notes": ["in cell 1 the two interfaces together are rich in the semiconductor's anions, as the search could choose among a face's endings and add atoms; a real contact with fewer to draw on could have another barrier", "the search could add or remove atoms at the chemical potentials given, as if from a reservoir, and the interface energy includes what that gained; had the two crystals been their only source, with pure elements left over, the same cells would give 2.37 J/m², or less if those elements reacted in turn"]}, "run_times": ["structure search with the learned potential PET-MAD (113 atoms): 724 s on 16 vCPUs (AMD EPYC).", "r²SCAN relaxation in our DFT code (113 atoms): 139 s on 16 vCPUs (Intel Xeon).", "r²SCAN single point in our DFT code (113 atoms): 261 s on 16 vCPUs (AMD EPYC)."]}